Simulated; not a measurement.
{"formula": "YH2Cl", "space_group": "R-3m", "property": "refractive index and optical absorption", "method": {"name": "r²SCAN+rVV10 by independent particles, moved to HSE06's gap, without excitons, local fields, phonons or spin–orbit coupling", "program": "dft", "known_error": "In our tests on 54 crystals with direct gaps over 1.2 eV, it missed the refractive index measured below the gap by 3% on average, while Abbe numbers were about a quarter too high, and absorption near the edge was often only half the measured."}, "notes": ["Local fields would lower the index and the absorption most for light polarised perpendicular to its layers. In our tests on four layered semiconductors, that index less the one within the layers was 0.2 to 0.6 too high, so a large birefringence may be half the real one, and a small one many times too small or of the wrong sign.", "The onsets share the error of HSE06's gap. In our tests on 150 semiconductors to which it gave 1 to 4 eV, HSE06 missed the measured gap by 0.3 eV on average, and was up to about 1 eV too narrow in ionic ones.", "Coordinates of k are in the reciprocal axes of the conventional cell.", "The remaining notes are on the crystal's structure and ground state.", "The gap in r²SCAN+rVV10 is typically 20 to 30% too narrow, by our tests."], "structure": {"cell": {"a": 3.69, "c": 29.232}, "sites": [["Y", "6c", 0, 0, 0.1115], ["H", "6c", 0, 0, 0.1871], ["H", "6c", 0, 0, 0.4524], ["Cl", "6c", 0, 0, 0.2823]], "relaxed_in": "r²SCAN+rVV10", "starting_structure": "a calculated one, made by putting other elements into a structure from the Materials Project or the Crystallography Open Database and relaxing it with the learned potential PET-OMat"}, "values": {"refractive_index_at_long_wavelengths": 2.17, "electronic_permittivity": 4.72, "refractive_index_at_589_nm": 2.32, "refractive_index_at_589_nm_by_polarisation": {"across c": 2.42, "along c": 2.11}, "birefringence_at_long_wavelengths": 0.196, "birefringence_at_589_nm": 0.309, "abbe_number": null, "onset_of_direct_absorption_at_1_per_μm_eV": 2.66, "onset_above_band_gap_eV": 0.2, "onset_of_direct_absorption_at_10_per_μm_eV": 2.69, "direct_absorption_at_589_nm_per_μm": 0, "efficiency_of_an_ideal_solar_cell_0.5_μm_thick_by_direct_absorption_percent": 8.6}, "ground_state": {"method": "r²SCAN+rVV10", "program": "dft", "energy_above_hull_meV_per_atom": 0, "magnetic_order": "none"}, "notes_on_the_results": {"notes": ["Every transition is moved up by 0.47 eV, which makes the least direct gap 2.66 eV, as in HSE06. The band gap in HSE06 is 2.46 eV, and without phonons nothing is absorbed between the two.", "The transition across r²SCAN+rVV10's least direct gap, at the zone-boundary point k = (0, 0, 1.5), is allowed: its Kane energy 2|p|²/m is 10.16 eV, as a mean over polarisations (15 across c and 0.00 along c). That is summed over the 2 transitions within about 0.03 eV of the lowest.", "Some polarisation reaches 1 per μm at 2.66 eV, and at 2.88 eV all of them do, a spread of 0.22 eV. By axis, it is first reached at 2.66 eV across c and 2.88 eV along c.", "Up to 10 eV, the mean ε₂, smoothed by 0.1 eV, has peaks of 1.9 at 2.9 eV, 5.2 at 6.2 eV and 6.1 at 8.3 eV.", "The mean index rises by 0.2464 from 656 to 486 nm, for an Abbe number of 5.4, which doesn't count, since the crystal absorbs at or near those wavelengths.", "Sunlight (AM1.5G) offers 6.7 mA/cm² above the band gap of 2.46 eV, of which a film 500 nm thick on a mirror, with no reflection at its front, absorbs 4.4 by direct transitions. With only the radiative loss of a perfect absorber with that gap, a film's efficiency would be 8.6%."]}, "run_times": {"this_property": ["HSE06 single point with band energies, 2 runs (8 atoms, 100 k-points): 9 s (bands at 1 k-point) and 12 s (bands at 2 k-points) on 16 vCPUs (AMD EPYC).", "r²SCAN+rVV10 single point with independent-particle optics (8 atoms, 169 k-points, 56 bands, k·p interpolation between the k-points): 15 s on 4 vCPUs (Intel Xeon).", "r²SCAN+rVV10 single point with independent-particle optics (8 atoms, 169 k-points, 1 k-point for the optics, 23 empty bands): 10 s on 4 vCPUs (AMD EPYC).", "Together these used 7.3 vCPU-minutes."]}}